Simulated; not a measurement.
{"formula": "Ta2Te2Se", "space_group": "C2/m", "property": "plasma frequency and Fermi velocity", "method": {"name": "r²SCAN+rVV10", "program": "The DFT code and BoltzTraP2 26.3.1", "known_error": "In our tests on 28 metals, its plasma frequencies missed the measured ones by 13% in the median and were mostly too high, most of all in the magnets Fe and FeSn, at 1.7 and 2.6 times the measured."}, "notes": ["BoltzTraP2 interpolated the bands from 637 irreducible k-points. The sums over the Fermi surface are at 300 K, without spin–orbit coupling. The plasma frequency is Drude's, unscreened. All electrons are taken to have one mean free path λ, which isn't calculated. Correlations that make electrons heavier are left out."], "caution": "The crystal's structure or ground state is in some doubt; see the notes after the results.", "values": {"plasma_frequency_eV": 2.38, "rms_fermi_velocity_1e5_m_per_s": 3.65, "resistivity_times_mean_free_path_1e-16_ohm_m2": 34.4, "lowest_plasma_frequency_eV": 0.75, "highest_plasma_frequency_eV": 3.69, "resistivity_times_mean_free_path_along_best_axis_1e-16_ohm_m2": 15.3, "resistivity_times_mean_free_path_along_worst_axis_1e-16_ohm_m2": 243}, "structure": {"cell": {"a": 15.159, "b": 3.311, "c": 11.813, "beta": 121.73}, "sites": [["Ta", "4i", 0.0791, 0, 0.1381], ["Ta", "4i", 0.2745, 0, 0.6131], ["Te", "4i", 0.0708, 0, 0.3722], ["Te", "4i", 0.2962, 0, 0.2592], ["Se", "4i", 0.4144, 0, 0.0381]], "relaxed_in": "r²SCAN+rVV10", "starting_structure": "a calculated one from the Open Quantum Materials Database"}, "ground_state": {"method": "r²SCAN+rVV10", "program": "dft", "energy_above_hull_meV_per_atom": 45, "magnetic_order": "none"}, "notes_on_the_results": {"notes": ["The plasma frequency is 3.69 eV along b, 1.69 at 6° from the normal to the ab plane and 0.75 at 6° from a, with a root mean square of 2.38. On their own k-mesh, these sums have 0.41 states per eV and atom at the Fermi level.", "The resistivity times λ is 15.3 × 10⁻¹⁶ Ω m² along b, 56.5 at 10° from the normal to the ab plane and 243 at 10° from a, with a harmonic mean of 34.4.", "The remaining notes are on the crystal's structure and ground state.", "The crystal lies 45 meV per atom above another structure of this formula, one from OQMD in space group C2/m too but with its atoms arranged differently."]}, "run_times": {"this_property": ["r²SCAN+rVV10 single point with band energies, 5 runs (10 atoms, 225 k-points): from 17 s (bands at 241 k-points) to 48 s (bands at 637 k-points) on 16 vCPUs (Intel Xeon), summing to 2.4 min.", "BoltzTraP2, band interpolation and Boltzmann transport, 3 runs (10 atoms, 4 bands): from 2 s (88 irreducible k-points) to 3 s (637 irreducible k-points) on 4 vCPUs (AMD EPYC), summing to 7 s.", "Together these used 39 vCPU-minutes."]}}